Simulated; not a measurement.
{"material": "A free film of α (corundum, R-3c) Ga2O3 with (01-12) faces, 14 layers of cations thick, at its crystal's own lattice, bare", "series": ["A free film of a compound in the phase α (corundum, R-3c) with (01-12) faces, 14 layers of cations thick, at its crystal's own lattice, bare. What changes is the compound.", "A free film of α (corundum, R-3c) Ga2O3 with (01-12) faces, at its crystal's own lattice, bare. What changes is the thickness."], "method": "Plane-wave PAW DFT in VASP 6.6.1, with static nuclei and a 600 eV cutoff, on a neutral periodic film of Ga28O42 with 14 Å of vacuum and a dipole correction. It was cut from the crystal's r²SCAN+rVV10 structure (indexed on a cell of 4.991, 4.991 and 13.437 Å at 90.0°, 90.0° and 120.0°), with a face of 4.991 × 5.326 Å at 90.0°. Energies are on a 2×3 k-mesh that is shifted off Γ. Levels are on a 4×4 one with Γ, which can miss a band's edge, and so are HSE06's energies, as differences from r²SCAN+rVV10's. One-shot HSE06 is HSE06's energy and levels on r²SCAN+rVV10's orbitals, without self-consistency. There is no vibrational energy, substrate or electrode. The learned potential PET-MAD, with an electrostatic term of ours, relaxed 319 arrangements of a face on 2 cuts of the crystal, with the inside held, and then 15 whole films. It also relaxed 1 start made from the forms that like films take at another thickness or strain, in a smaller cell or in a like compound. With steps from PET-MAD, r²SCAN+rVV10 relaxed 1 structure. No larger cell was searched, and no other phase unless this film or a like one fell into it. Every atom was free, with no symmetry. The other functionals' values are single points on that structure and on its crystal's. By our own marks, a film keeps its phase if at most a twentieth of its middle layers' bonds break, as few are new, and as vectors they lie within 0.35 Å of the crystal's on average. A bond that moves by over 1.2 Å counts as broken.", "known_errors": ["r²SCAN+rVV10's bare surface energies, as means over Wulff shapes, against 17 measured on oxides, nearly all by calorimetry on powders: 28% off on average (our mark is 25%), and 7 are too large in size; the changes between them are 79% off (mark 50%), and 37 of 49 go the right way. This missed our marks. The measurements disagree too: monoclinic ZrO2 has 3.45 J/m² by its heat of solution (Radha et al., 2009), and 1.93 by that of adsorbing water (Drazin and Castro, 2015).", "r²SCAN+rVV10's shifts of the outer atoms, against 18 from diffraction on TiO2, Al2O3, MgO and ZnO: 64% off on average (our mark is 40%), and 12 are too large in size; 16 of 18 have the right sign. This missed our marks.", "The crystals' ionisation energies in HSE06, one-shot or self-consistent, against 9 from photoemission on oxides and GaN: 7% off on average (our mark is 10%), and 3 are too large in size; the changes between them are 71% off (mark 50%), and 24 of 27 go the right way. This missed our marks.", "A search with twice the effort, from another seed, found a lower form, by over 0.02 J/m², in 0 of 40 bare films that keep their phase. The largest gain was 0.00 J/m², or 0% of their mean surface energy.", "The records give the forms so found, but a film with no such start may have missed as much.", "In PBEsol, Quantum ESPRESSO's energies for each area differ from VASP's by 1.1% on average, in 82 of our bare films.", "On average over the 11 of our bare Ga2O3 films that had both, one-shot HSE06 differs from self-consistent HSE06 by 0.3% in the energy for each area, +0.09 eV (+1.2%) in the ionisation energy and +0.02 eV (+0.5%) in the gap."], "thickness_at_the_crystal's_density_nm": 2.54, "r²SCAN+rVV10_phase": "Of the 72 bonds that its middle has as cut, it has broken 0, and it has made 0 new. As vectors they lie 0.00 Å from the crystal's. The coordination there is 5.7. So it keeps its phase.", "energies": {"about": "The film's energy over that of its crystal, for the area of its two faces, so it's their mean.", "surface_energy_J_per_m2": {"r²SCAN+rVV10": 1.782, "r²SCAN": 1.535, "PBEsol": 1.392, "LDA": 1.598, "one-shot HSE06": 1.392, "spread_as_percent_of_the_main_value": 22}, "the_compound's_usual_phase": "β (C2/m)", "the_film's_energy_over_that_phase's_crystal_meV_per_cation": {"r²SCAN+rVV10": 209.9, "r²SCAN": 210.4, "PBEsol": 189.7, "LDA": 183.2, "one-shot HSE06": 237.4}, "its_own_crystal's_part_of_that_meV_per_cation": {"r²SCAN+rVV10": -1.3, "r²SCAN": 28.6, "PBEsol": 24.7, "LDA": -6.1, "one-shot HSE06": 72.4}}, "r²SCAN+rVV10_stress": {"about": "The film's stress beyond its crystal's, as the mean of its two faces. It's positive where a face would shrink, and x is along the cell's first axis.", "surface_stress_N_per_m": {"xx": -0.26, "yy": 1.52, "xy": 0.01}}, "levels_eV": {"the_top's_vacuum_over_the_bottom's": {"r²SCAN+rVV10": 0.0, "r²SCAN": 0.0, "PBEsol": 0.0, "LDA": 0.0}, "about_the_edges": "Against the vacuum beside each face. The film's own edges are its last filled and first empty levels, wherever in the film they lie. The crystal's edges are those of the bulk, placed by the mean potential at the middle layers' cations, so they leave out surface states and confinement.", "the_film's_own_edges": {"r²SCAN+rVV10": {"top": {"ionisation_energy": 6.98, "electron_affinity": 3.98}, "bottom": {"ionisation_energy": 6.98, "electron_affinity": 3.98}, "gap": 2.99}, "one-shot HSE06": {"top": {"ionisation_energy": 7.8, "electron_affinity": 3.69}, "bottom": {"ionisation_energy": 7.8, "electron_affinity": 3.69}, "gap": 4.11}}, "the_crystal's_edges": {"r²SCAN+rVV10": {"top": {"ionisation_energy": 7.32, "electron_affinity": 3.82}, "bottom": {"ionisation_energy": 7.32, "electron_affinity": 3.82}, "gap": 3.5}, "one-shot HSE06": {"top": {"ionisation_energy": 8.1, "electron_affinity": 3.52}, "bottom": {"ionisation_energy": 8.1, "electron_affinity": 3.52}, "gap": 4.58}}}, "r²SCAN+rVV10_structure": {"about": "Coordinations are Hoppe's effective ones, with their weighted bond lengths. An anion's charge is Bader's, with its hydrogens'. A face's anions are those down to 1.2 Å under its outer layer of cations.", "space_group_within_0.05_A": "P2/c", "its_cut_leaves_two_like_faces": true, "the_crystal": {"coordination": 5.7, "bond_A": 1.984, "bader_charge_e": 1.98, "anions": ["6 O on 4 cations at 2.00 Å, -1.32 e"]}, "layers_of_cations_from_the_top": {"coordination": [4.7, 5.8, 5.7, 5.7, 5.7, 5.7, 5.7, 5.7, 5.7, 5.8, 5.7, 5.7, 5.7, 4.7], "bond_A": [1.94, 1.995, 1.977, 1.983, 1.985, 1.984, 1.983, 1.983, 1.984, 1.985, 1.983, 1.977, 1.995, 1.94], "bader_charge_e": [1.92, 1.96, 1.98, 1.98, 1.98, 1.98, 1.98, 1.98, 1.98, 1.98, 1.98, 1.98, 1.96, 1.92]}, "spacings_between_them_A": [1.378, 2.168, 1.514, 2.103, 1.531, 2.103, 1.528, 2.103, 1.532, 2.104, 1.515, 2.168, 1.378], "their_changes_from_the_crystal's_percent": [-10.0, 3.1, -1.2, 0.0, -0.1, 0.0, -0.3, 0.0, 0.0, 0.0, -1.1, 3.1, -10.0], "each_face's_anions_and_any_foreign_ones_inside": {"top": ["2 O on 3 cations at 1.94 Å, -1.26 e", "2 O on 4 cations at 2.02 Å, -1.29 e"], "bottom": ["2 O on 3 cations at 1.94 Å, -1.26 e", "2 O on 4 cations at 2.02 Å, -1.29 e"]}, "cell_A": [[4.991, 0.0, 0.0], [0.0, 5.326, 0.0], [0.0, 0.0, 38.0]], "fractional_positions": {"O": "0.8520 0.9695 0.8152; 0.6501 0.4695 0.8152; 0.1952 0.3590 0.7894; 0.3070 0.8590 0.7894; 0.6569 0.2182 0.7564; 0.8456 0.7182 0.7564; 0.1543 0.0508 0.7210; 0.3488 0.5508 0.7210; 0.8043 0.4189 0.6907; 0.6991 0.9189 0.6907; 0.1550 0.7862 0.6623; 0.3488 0.2863 0.6623; 0.8505 0.1129 0.6245; 0.6536 0.6129 0.6245; 0.3055 0.9804 0.5957; 0.1988 0.4804 0.5957; 0.6536 0.3474 0.5666; 0.8508 0.8474 0.5666; 0.3507 0.6752 0.5290; 0.1540 0.1752 0.5290; 0.8056 0.5422 0.5000; 0.6990 0.0423 0.5000; 0.1540 0.9093 0.4710; 0.3506 0.4093 0.4710; 0.6537 0.7370 0.4334; 0.8509 0.2369 0.4334; 0.1989 0.6040 0.4044; 0.3055 0.1040 0.4044; 0.6537 0.4714 0.3755; 0.8506 0.9714 0.3755; 0.3489 0.7980 0.3377; 0.1550 0.2981 0.3377; 0.6992 0.1654 0.3094; 0.8043 0.6654 0.3093; 0.3487 0.5333 0.2790; 0.1543 0.0333 0.2790; 0.8454 0.3657 0.2436; 0.6568 0.8657 0.2436; 0.1950 0.7248 0.2106; 0.3067 0.2247 0.2105; 0.6498 0.6142 0.1848; 0.8517 0.1142 0.1848", "Ga": "0.9687 0.6359 0.8043; 0.5335 0.1359 0.8043; 0.4942 0.5785 0.7680; 0.0081 0.0784 0.7680; 0.0023 0.6940 0.7110; 0.5008 0.1940 0.7109; 0.0007 0.1420 0.6711; 0.5031 0.6420 0.6711; 0.0022 0.7567 0.6158; 0.5022 0.2567 0.6158; 0.5025 0.7043 0.5755; 0.0020 0.2042 0.5755; 0.0024 0.8186 0.5201; 0.5023 0.3186 0.5201; 0.5023 0.7659 0.4799; 0.0024 0.2659 0.4799; 0.0021 0.8801 0.4246; 0.5026 0.3801 0.4246; 0.5022 0.8275 0.3843; 0.0023 0.3276 0.3843; 0.5031 0.4423 0.3289; 0.0008 0.9422 0.3289; 0.5009 0.8902 0.2891; 0.0022 0.3902 0.2890; 0.0078 0.0054 0.2320; 0.4939 0.5052 0.2320; 0.5330 0.9478 0.1957; 0.9684 0.4478 0.1957"}}, "run_times": ["a crystal's r²SCAN+rVV10 relaxation in VASP, with steps from PET-MAD, 2 runs (10 atoms): 616 to 629 s each on 16 vCPUs (AMD EPYC).", "a search of the faces with the learned potential PET-MAD, 3 runs (70 atoms): 124 to 231 s each on 16 vCPUs (AMD EPYC, Intel Xeon).", "a film's r²SCAN+rVV10 relaxation in VASP, with steps from PET-MAD (70 atoms): 1,788 s on 32 vCPUs (Intel Xeon).", "relaxations with the learned potential PET-MAD, 2 runs (70 atoms): 19 to 26 s each on 8 vCPUs (AMD EPYC).", "a film's single points in VASP, in r²SCAN+rVV10, r²SCAN, PBEsol and the LDA, with Bader's charges by critic2 (70 atoms): 1,273 s on 32 vCPUs (Intel Xeon).", "a film's one-shot HSE06 single point in VASP, after one in r²SCAN+rVV10 (70 atoms): 4,945 s on 32 vCPUs (AMD EPYC).", "a crystal's single points in VASP, in r²SCAN+rVV10, r²SCAN, PBEsol and the LDA, with Bader's charges by critic2 (10 atoms): 284 s on 8 vCPUs (AMD EPYC).", "a crystal's one-shot HSE06 single point in VASP, after one in r²SCAN+rVV10, 3 runs (10 atoms): 357 to 472 s each on 16 vCPUs (AMD EPYC, Intel Xeon).", "a crystal's single points in VASP, in r²SCAN+rVV10, r²SCAN, PBEsol and the LDA, with Bader's charges by critic2, 2 runs (10 atoms): 281 to 400 s each on 16 vCPUs (AMD EPYC, Intel Xeon)."]}